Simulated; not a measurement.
{"formula": "EuF2", "space_group": "Fm-3m", "property": "a calculation that gave no result", "of": "the optical frequencies, with the atoms that move in each", "method": {"name": "lattice dynamics at Γ, starting from the crystal as relaxed in HSE06+D3", "program": "our DFT code", "in_general": "The harmonic frequencies at the zone centre of the primitive cell are calculated in the ground state's own method and magnetic order, for a metal or an insulator. They leave out the longitudinal shift, anharmonicity and the rest of the zone, so they can't show that a crystal is stable. Against 15 or more crystals' measurements, r²SCAN's and HSE06's highest frequency was typically 2 or 3% off, more if soft. Our DFT code gives the force constants, or VASP the forces on displaced atoms, from which our own scripts take them. The scripts impose the crystal's symmetry and the acoustic sum rule, and find the modes."}, "notes": ["Its times may leave out other runs that it had begun."], "structure": {"cell": {"a": 5.801}, "sites": [["Eu", "4a", 0, 0, 0], ["F", "8c", 0.25, 0.25, 0.25]], "relaxed_in": "HSE06+D3", "starting_structure": "a measured one from the Crystallography Open Database"}, "notes_on_the_results": {"notes": ["The electrons, or their response, did not reach self-consistency."]}, "run_times": {"this_calculation": ["Our DFT code, HSE06+D3 DFPT Γ-point phonons with their ground state, with its SCF unconverged, 2 runs (6 atoms, 108 k-points, spin-polarised): 9 to 36 s each on 32 vCPUs."]}}